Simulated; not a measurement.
{"formula": "WS2", "space_group": "R3m", "property": "electronic permittivity and Born charges", "method": {"name": "HSE06 perturbation theory, with the ions held, on the structure from r²SCAN+rVV10", "program": "dft", "known_error": "In our tests of HSE06 on 19 crystals without moments, the electronic permittivity was typically 2% from the measured one, and at worst 35% too low."}, "notes": ["The indices and the reflectance, at normal incidence, hold well below the gap and above the vibrations, and the polarisability is by Clausius and Mossotti's relation. A single permittivity is a mean over directions, and the single index and the reflectance follow from the mean electronic permittivity. The principal indices are listed lowest first, and the birefringence is their spread.", "Tensors have x along a and y in the plane of a and b, and a Born tensor is that of the atom at its site's listed position, with a row for each direction of the field. An element's sites are numbered in the structure's order.", "The structure's stability wasn't tested in HSE06.", "The values leave out spin–orbit coupling.", "The remaining notes are on the crystal's structure and ground state.", "The gap in r²SCAN+rVV10 is typically 20 to 30% too narrow, by our tests.", "With spin–orbit coupling a gap in r²SCAN+rVV10 is usually too narrow, so it needn't be nearer the real one than the gap without."], "caution": "Some of these results are doubtful; see the notes after them.", "values": {"electronic_permittivity": 10.3, "refractive_index": 3.21, "principal_refractive_indices": [2.282, 3.583, 3.583], "birefringence": 1.302, "reflectance_below_the_gap": 0.275, "electronic_polarisability_Å3_per_formula_unit": 9.81, "electronic_permittivity_tensor": [[12.8, 0, 0], [0, 12.8, 0], [0, 0, 5.21]], "born_charges_e": [{"site": "W", "mean": -0.43, "tensor": [[-0.49, 0, 0], [0, -0.49, 0], [0, 0, -0.31]]}, {"site": "S1", "mean": 0.23, "tensor": [[0.25, 0, 0], [0, 0.25, 0], [0, 0, 0.18]]}, {"site": "S2", "mean": 0.2, "tensor": [[0.24, 0, 0], [0, 0.24, 0], [0, 0, 0.13]]}]}, "measured": ["Measured: electronic permittivity 6.8 (3R, along c, from reflectance at 0.83 um, at liquid-nitrogen temperature).", "Measured on WS2 (P63/mmc): refractive index 3.75 (at 1550 nm, in the basal plane, spectroscopic ellipsometry).", "Measured on WS2 (layered, uniaxial, P63/mmc): refractive index 2.44 (at 1550 nm, along c, spectroscopic ellipsometry).", "Measured on WS2 (P63/mmc): size of the birefringence 1.31 (roughly, optically negative, for light of 1,550 nm, by spectroscopic ellipsometry, on exfoliated multilayer flakes)."], "structure": {"cell": {"a": 3.172, "c": 18.713}, "sites": [["W", "3a", 0, 0, 0], ["S", "3a", 0, 0, 0.2499], ["S", "3a", 0, 0, 0.4168]], "relaxed_in": "r²SCAN+rVV10", "starting_structure": "a measured one from the Crystallography Open Database"}, "ground_state": {"method": "r²SCAN+rVV10", "program": "dft", "energy_above_hull_meV_per_atom": 0, "magnetic_order": "none"}, "notes_on_the_results": {"notes": ["Where the gap without exact exchange is narrow or closed, as it is here, HSE06's electronic permittivity can be far off."]}, "run_times": {"this_property": ["HSE06 single point (3 atoms, 100 k-points): 6 s on 16 vCPUs (AMD EPYC).", "HSE06 DFPT permittivity and Born charges with their ground state (3 atoms, 100 k-points): 54 s on 16 vCPUs (AMD EPYC).", "HSE06 DFPT permittivity and Born charges with their ground state (3 atoms, 432 k-points, 576-point k-mesh for the field's response in a reduced basis, 48-point k-mesh for the exact exchange in that response): 5.5 min on 32 vCPUs (AMD EPYC).", "Together these used 3.2 vCPU-hours."]}}